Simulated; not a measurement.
{"formula": "Ti5Pd6Sn", "space_group": "Immm", "property": "plasma frequency and Fermi velocity", "method": {"name": "r²SCAN", "program": "The DFT code and BoltzTraP2 26.3.1", "known_error": "In our tests on 28 metals, its plasma frequencies missed the measured ones by 13% in the median and were mostly too high, most of all in the magnets Fe and FeSn, at 1.7 and 2.6 times the measured."}, "notes": ["BoltzTraP2 interpolated the bands from 1272 irreducible k-points. The sums over the Fermi surface are at 300 K, without spin–orbit coupling. The plasma frequency is Drude's, unscreened. All electrons are taken to have one mean free path λ, which isn't calculated. Correlations that make electrons heavier are left out.", "These are the figures of the magnetic order that is given, and can change much with that order.", "The remaining notes are on the crystal's structure and ground state.", "r²SCAN can give a metal moments that are too large, or that the real one lacks, and can choose the wrong order."], "caution": "The crystal's structure or ground state is in some doubt; see the notes after the results.", "values": {"plasma_frequency_eV": 2.89, "rms_fermi_velocity_1e5_m_per_s": 2.61, "resistivity_times_mean_free_path_1e-16_ohm_m2": 17.2, "lowest_plasma_frequency_eV": 2.64, "highest_plasma_frequency_eV": 3.11, "resistivity_times_mean_free_path_along_best_axis_1e-16_ohm_m2": 16.0, "resistivity_times_mean_free_path_along_worst_axis_1e-16_ohm_m2": 19.5, "spin_polarisation_of_current_percent": 18}, "structure": {"cell": {"a": 4.059, "b": 7.695, "c": 12.175}, "sites": [["Ti", "2a", 0, 0, 0], ["Ti", "4i", 0, 0, 0.3242], ["Ti", "4j", 0.5, 0, 0.1629], ["Pd", "4h", 0, 0.2533, 0.5], ["Pd", "8l", 0, 0.2496, 0.1694], ["Sn", "2d", 0.5, 0, 0.5]], "relaxed_in": "r²SCAN", "starting_structure": "a calculated one from the Alexandria database"}, "ground_state": {"method": "r²SCAN", "program": "dft", "energy_above_hull_meV_per_atom": 45, "magnetic_order": "ferromagnetic", "kind_of_order_is_decided_in_this_method": false}, "notes_on_the_results": {"notes": ["The plasma frequency is 3.11 eV along b, 2.89 along a and 2.64 along c, with a root mean square of 2.89.", "The resistivity times λ is 16.0 × 10⁻¹⁶ Ω m² along b, 16.5 along a and 19.5 along c, with a harmonic mean of 17.2.", "The mean plasma frequency is 2.22 eV for the majority spin and 1.85 eV for the minority spin, which add in squares. In these sums the two spins have 0.40 and 0.34 states per eV and atom, with root-mean-square velocities of 2.72 and 2.47 × 10⁵ m/s. With one relaxation time, the current's spin polarisation is 18%, in favour of the majority spin.", "The remaining notes are on the crystal's structure and ground state.", "The magnetic order is undecided, since the lowest states are too close to rank with confidence."]}, "run_times": {"this_property": ["r²SCAN single point with band energies, 10 runs (12 atoms, 576 k-points, spin-polarised): from 16 s (bands at 76 k-points) to 60 s (bands at 320 k-points) on 16 vCPUs, summing to 6.3 min.", "BoltzTraP2, band interpolation and Boltzmann transport, 4 runs (12 atoms, 15 bands): from 6 s (76 irreducible k-points) to 11 s (1,272 irreducible k-points) on 4 vCPUs (Intel Xeon), summing to 29 s.", "Together these used 1.7 vCPU-hours."]}}